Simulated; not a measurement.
{"material": "amorphous As₅S₈₅Se₁₀", "nominal_atomic_percent": {"As": 5.0, "S": 85.0, "Se": 10.0}, "how_its_cells_were_made": "A learned potential (a NEP) cooled 6 melts of about 100 atoms (starting temperature 1200 K) at 0.7 K/ps, under 0.3 GPa, and another, PET-MAD, annealed them. VASP, in r²SCAN+rVV10 without spin, then relaxed each glass's atoms and volume at 0 K. The melts were cooled under a load, which was chosen to bring six trial glasses near their measured densities. So fast a quench leaves more disorder than a real glass has, and the composition may really crystallise or unmix.", "cell": "Number 5 of 6. One cell's values scatter about the glass's.", "atoms_in_the_cell": {"As": 4, "S": 84, "Se": 10}, "structure": {"method": "A learned potential's quench, last relaxed in r²SCAN+rVV10 by our DFT code.", "cubic_cell_side_angstrom": 13.961, "positions_angstrom": {"As": [[10.27, 0.82, 13.06], [9.94, 6.31, 4.96], [10.35, 9.07, 2.6], [0.2, 13.47, 12.49]], "S": [[9.93, 8.85, 0.36], [0.96, 11.94, 3.24], [3.22, 8.02, 4.74], [7.44, 12.22, 11.17], [10.78, 13.28, 11.45], [13.75, 12.48, 1.68], [13.31, 8.98, 11.88], [3.81, 10.17, 7.12], [7.4, 9.28, 9.61], [10.33, 8.28, 10.88], [1.32, 3.75, 12.34], [1.82, 13.61, 4.14], [5.92, 10.21, 13.63], [8.33, 9.05, 3.71], [2.83, 9.95, 5.33], [5.41, 12.58, 11.26], [3.32, 1.51, 1.31], [8.81, 1.97, 1.78], [0.94, 12.92, 7.25], [4.87, 8.1, 3.5], [2.23, 10.79, 11.42], [0.5, 0.17, 5.63], [8.45, 1.14, 10.17], [12.2, 12.26, 12.52], [4.2, 9.99, 0.79], [6.97, 2.75, 7.92], [6.67, 13.21, 6.57], [9.64, 3.04, 5.75], [9.95, 11.87, 5.7], [3.91, 13.54, 1.39], [11.89, 8.91, 5.73], [8.51, 3.0, 9.25], [2.71, 2.25, 12.04], [7.23, 13.04, 0.85], [8.14, 3.67, 2.84], [4.21, 8.07, 1.55], [3.94, 13.54, 8.55], [13.82, 5.76, 9.94], [9.93, 6.81, 0.41], [8.37, 8.52, 11.27], [3.67, 2.48, 4.64], [8.27, 1.49, 12.17], [13.75, 6.92, 3.78], [7.4, 11.0, 0.86], [13.34, 8.97, 1.18], [11.8, 2.46, 12.52], [4.9, 0.25, 6.86], [11.96, 3.6, 3.35], [5.63, 2.87, 4.83], [1.08, 9.2, 10.79], [10.85, 12.97, 7.13], [0.5, 3.52, 0.27], [5.41, 6.76, 12.22], [11.95, 1.68, 2.55], [10.39, 7.8, 6.61], [5.17, 3.51, 8.59], [13.62, 7.79, 5.63], [6.14, 3.59, 2.86], [0.92, 3.13, 7.73], [13.67, 11.28, 7.13], [8.82, 4.87, 6.28], [13.01, 1.17, 9.63], [8.0, 11.25, 9.45], [12.01, 11.68, 8.29], [13.45, 7.68, 13.45], [5.36, 6.85, 8.54], [6.27, 11.55, 5.42], [5.82, 9.98, 6.67], [11.41, 11.9, 4.12], [4.83, 5.18, 7.44], [3.7, 7.58, 9.46], [11.83, 2.64, 10.48], [1.4, 12.54, 10.74], [10.26, 11.37, 2.54], [12.21, 6.42, 8.7], [1.02, 12.0, 0.03], [7.36, 4.58, 13.71], [7.94, 7.1, 4.21], [1.11, 5.2, 1.27], [0.75, 8.34, 2.53], [12.96, 3.64, 5.08], [0.97, 1.86, 9.33], [4.88, 0.32, 10.24], [10.07, 0.92, 2.98]], "Se": [[3.03, 5.04, 2.33], [5.85, 13.53, 2.49], [6.77, 5.1, 11.6], [3.48, 6.33, 11.33], [1.4, 5.19, 8.54], [11.54, 2.77, 6.71], [4.29, 2.54, 13.54], [2.6, 4.43, 4.57], [10.51, 6.16, 9.99], [7.7, 6.46, 0.72]]}}, "density": {"method": "The volume that VASP's r²SCAN+rVV10 gave after the learned potential's quench.", "known_error": "It was about 4% under the measured density in 32 chalcogenide glasses and films.", "g_per_cm3": 2.31}, "thermal_conductivity": {"method": "Calculated by the harmonic theory of Allen and Feldman, in r²SCAN+rVV10 without spin, by our plane-wave PAW DFT code. That relaxed the cell's atoms again at its volume, to 0.003 eV/Å, and found its force constants by perturbation theory, at 300 eV and Γ. They were interpolated to 4×4×4 wavevectors, with the long-ranged forces of the Born charges. A mode's diffusivity sums its couplings to the others by the heat flux, and we gave that sum's delta function a Gaussian's standard deviation of 0.61 meV, which is four spacings of the lower half of the modes. The modes have Bose–Einstein statistics, and the structure is frozen at every temperature. Anharmonicity, the long free paths of sound waves, any electrons' heat and a film's interfaces are left out.", "known_error": "It usually reads low, and it failed its check on changes. For about 35 chalcogenide glasses and films at room temperature, it gave a median of about 0.75 of the measured value, and 0.6 to 1.15 for eight in ten. Most bulk selenides read about 0.7, as did Ge₂Sb₂Te₅, the best-measured film, while one laboratory's films and two Te-rich glasses mostly read high. It followed the changes among bulk Ge–Ga–Se glasses, but among like tellurides it did worse than assuming none. Other temperatures are unchecked, and many such glasses soften or crystallise below 600 K.", "at_300_k_w_per_m_k": 0.141, "along_x_y_and_z_at_300_k_w_per_m_k": [0.133, 0.144, 0.147], "by_temperature_w_per_m_k": {"100 K": 0.126, "150 K": 0.134, "200 K": 0.138, "250 K": 0.14, "300 K": 0.141, "400 K": 0.143, "500 K": 0.143, "600 K": 0.144}}, "dielectric_response": {"method": "Perturbation theory in r²SCAN+rVV10 by our DFT code, on one shifted k-point, with the ions' part from the harmonic modes at Γ. One soft mode can dominate that part in a cell.", "known_error": "These weren't checked against measurements, and defect levels in a quenched cell's gap can inflate them. In 99 chalcogenide cells the electronic constant was a median 6% above that of a method in VASP, and the static one 9%.", "electronic_dielectric_constant": 4.73, "static_dielectric_constant": 5.08, "mean_born_charges_e": {"As": 1.39, "S": -0.08, "Se": 0.14}}, "run_times": ["r²SCAN+rVV10 relaxation, perturbation theory with a field and Allen–Feldman sums in our DFT code (98 atoms): 527 s on 16 vCPUs (AMD EPYC)."]}